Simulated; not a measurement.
{"property": "core-level binding energies and their shifts (XPS)", "surface": "bare tetragonal W₂N(001), of the β-Mo₂N type", "species": "The face's own top atoms, with nothing added.", "structure_from": "r²SCAN+rVV10 in our DFT code relaxed it.", "series": ["Core levels of the bare (100) faces of cubic nitrides and carbides, changing the compound"], "slab": "The slab was cut from the bulk crystal, with 4 atomic layers. The lowest 2 are held at the bulk's places. The best arrangements from annealing with the learned potential PET-MAD-S were at most 0.01 eV lower in DFT. Here its cell has 64 W and 32 N in all, on 1.46 nm². This ordered crystal is a model of the cubic phase, whose N atoms are disordered. The clean face is metastable, as a rearranged form of a slab of 96 atoms lies about 5.1 eV lower in r²SCAN+rVV10.", "definition": "A binding energy is the energy that takes one electron out of that atom's core shell, with the other electrons relaxed and the nuclei held, as in the main line of an X-ray photoelectron spectrum (XPS). It counts from the Fermi level. For a shift from a gas, the clean face's work function is added. A shift is this line less the other, so that a positive one is a higher binding energy. Its initial-state part is the change in the depth of the shell's Kohn–Sham level without a hole, and its final-state part is the rest, which is negative where the hole is better screened. Satellites, multiplets and vibrations are left out.", "method": "Plane-wave PAW DFT in VASP 6.6.1, in r²SCAN, RPBE and PBEsol, all on that one structure, with a cutoff of 450 eV, real-space projectors, Gaussian smearing of 0.15 eV, a Γ-centred 3×3 mesh, and the Coulomb kernel cut off across the vacuum. The PAW files are W_sv_GW and N_GW. Each energy is the difference of two self-consistent total energies, with and without the hole (ΔSCF). The hole is spherical and has no spin, and the rest of the core is frozen. The runs have no spin. The electron goes to the Fermi level. Our own classical correction, for a charge and its mirror image with the calculated dipole, takes out the repulsion of the hole's periodic images. Charges are Bader's, from critic2, and count the hole's own. They're only a rough guide to a shift, since a hole makes its atom's basin swell, and the border between two atoms of one element moves easily. A bond here is a distance within about 0.4 Å of the sum of two covalent radii.", "scale": "The calculation gives only differences, so each functional is made to match one measured line of each element, which no shift depends on: N 1s at 405.52 eV in NH3 gas (as given by Jana and Herbert, 2023); W 4f7/2 at 31.4 eV from the Fermi level in tungsten (as given by the X-Ray Data Booklet).", "known_errors": "Our lab check was on faces of metals, clean and with atoms or small molecules. r²SCAN missed 19 measured shifts of the substrate's own top atoms by 0.07 eV on average, or 20% of their mean size (RPBE by 0.06 eV and PBEsol by 0.06 eV), and by 0.1 at most, and had the right sign in 15 of the 15 of 0.2 eV or more. It missed 34 binding energies by 0.20 eV on average, or 0.05% (RPBE by 0.26 eV and PBEsol by 0.27 eV), and by 0.7 at most. In a change of those from one species or surface to another it missed by 0.29 eV, or 23% of the changes' mean size. That met our own marks. It had no case like this one, with such a species on this sort of substrate, so these values' errors may be larger. The scale of W is set in a metallic crystal, and carries over to other materials less well. On such scales r²SCAN's binding energies of gases were off from measurements by -0.1 to +0.1 eV for Sn, -1.2 to -0.3 eV for Ti, -1.1 to -0.3 eV for Cr, +0.3 to +0.4 eV for Fe and +0.2 to +0.9 eV for Co (at most 0.3%), and no other element was tested. A distance between such a line and another element's has that error too, and shifts between like compounds should be surer. On the molecules by which we chose the PAW files, r²SCAN's shifts differed on average from those of all-electron PySCF, whose whole core relaxes, by 0.04 eV for N (1%; 8 molecules; 0.02 eV in the final-state part alone) and 0.07 eV for W (1%; 4 molecules; 0.03 eV in the final-state part alone). In tests on Al, Cu or Ru, a line moved by 0.02 eV on average and 0.07 at most with the holes twice as far apart, at the same coverage (6 holes, in PBEsol); by 0.01 eV on average and 0.02 at most with a finer k-mesh (6 holes, in PBEsol); by 0.04 eV on average and 0.14 at most with a cutoff of 600 eV and exact projectors (6 holes, in r²SCAN). At the top of a tall species the holes' distance moved one by 0.11 eV. No thicker slab of a metal was tested. A line also depends on its structure: bonds 0.02 Å shorter moved one molecule's Hf 4f by 0.22 eV.", "substrate": {"about": "Its own lines are of a hole in a supercell of 108 atoms of the bulk crystal, at the slab's calculated lattice. The scales' crystals have lattices of their own, so even a pure metal's line can differ a little from the one that sets its scale.", "binding_energy_eV": {"W 4f7/2": {"r²SCAN": 31.97, "RPBE": 31.96, "PBEsol": 31.95}, "N 1s": {"r²SCAN": 398.43, "RPBE": 398.59, "PBEsol": 398.8}}, "clean_face's_work_function_eV": {"r²SCAN": 3.78, "RPBE": 3.7, "PBEsol": 3.99}}, "lines": [{"line": "N 1s", "atom": "N1", "which_is": "N bonded to 5 W", "atoms_like_it_with_itself": 8, "bond_lengths_ang": {"W": [2.16, 2.16, 2.17, 2.17, 2.21]}, "height_over_the_clean_face's_outermost_heavy_atom_ang": 0.0, "binding_energy_eV": {"r²SCAN": 398.32, "RPBE": 398.36, "PBEsol": 398.56}, "shifts": [{"from": "the substrate's own line", "eV": {"r²SCAN": -0.12, "RPBE": -0.23, "PBEsol": -0.24}, "initial-state_part_in_r²SCAN_eV": 0.02, "final-state_part_in_r²SCAN_eV": -0.14}], "in_r²SCAN": {"bader_charge_without_and_with_the_hole_e": [-1.59, -1.37], "correction_for_the_hole's_images_already_included_eV": 0.0}}, {"line": "W 4f7/2", "atom": "W2", "which_is": "W bonded to 3 N", "atoms_like_it_with_itself": 8, "bond_lengths_ang": {"N": [2.01, 2.15, 2.16]}, "height_over_the_clean_face's_outermost_heavy_atom_ang": -0.3, "binding_energy_eV": {"r²SCAN": 31.97, "RPBE": 31.91, "PBEsol": 31.91}, "shifts": [{"from": "the substrate's own line", "eV": {"r²SCAN": 0.0, "RPBE": -0.05, "PBEsol": -0.05}, "initial-state_part_in_r²SCAN_eV": 0.06, "final-state_part_in_r²SCAN_eV": -0.06}], "in_r²SCAN": {"bader_charge_without_and_with_the_hole_e": [0.98, 0.53], "correction_for_the_hole's_images_already_included_eV": 0.0}}, {"line": "W 4f7/2", "atom": "W3", "which_is": "W bonded to 2 N", "atoms_like_it_with_itself": 8, "bond_lengths_ang": {"N": [2.17, 2.17]}, "height_over_the_clean_face's_outermost_heavy_atom_ang": -0.4, "binding_energy_eV": {"r²SCAN": 31.75, "RPBE": 31.69, "PBEsol": 31.69}, "shifts": [{"from": "the substrate's own line", "eV": {"r²SCAN": -0.22, "RPBE": -0.27, "PBEsol": -0.27}, "initial-state_part_in_r²SCAN_eV": -0.11, "final-state_part_in_r²SCAN_eV": -0.11}], "in_r²SCAN": {"bader_charge_without_and_with_the_hole_e": [0.65, 0.16], "correction_for_the_hole's_images_already_included_eV": 0.0}}, {"line": "N 1s", "atom": "N4", "which_is": "N bonded to 6 W", "atoms_like_it_with_itself": 8, "bond_lengths_ang": {"W": [2.01, 2.12, 2.14, 2.14, 2.16, 2.16]}, "height_over_the_clean_face's_outermost_heavy_atom_ang": -2.3, "binding_energy_eV": {"r²SCAN": 398.68, "RPBE": 398.82, "PBEsol": 399.02}, "shifts": [{"from": "the substrate's own line", "eV": {"r²SCAN": 0.25, "RPBE": 0.23, "PBEsol": 0.23}, "initial-state_part_in_r²SCAN_eV": 0.24, "final-state_part_in_r²SCAN_eV": 0.01}], "in_r²SCAN": {"bader_charge_without_and_with_the_hole_e": [-1.63, -1.39], "correction_for_the_hole's_images_already_included_eV": 0.0}}, {"line": "W 4f7/2", "atom": "W5", "which_is": "W bonded to 3 N", "atoms_like_it_with_itself": 16, "bond_lengths_ang": {"N": [2.14, 2.14, 2.21]}, "height_over_the_clean_face's_outermost_heavy_atom_ang": -2.2, "binding_energy_eV": {"r²SCAN": 31.8, "RPBE": 31.77, "PBEsol": 31.76}, "shifts": [{"from": "the substrate's own line", "eV": {"r²SCAN": -0.17, "RPBE": -0.19, "PBEsol": -0.2}, "initial-state_part_in_r²SCAN_eV": -0.17, "final-state_part_in_r²SCAN_eV": 0.0}], "in_r²SCAN": {"bader_charge_without_and_with_the_hole_e": [0.77, 0.26], "range_of_the_like_atoms'_initial-state_shifts_from_this_one_eV": [0.0, 0.14], "correction_for_the_hole's_images_already_included_eV": 0.0}}], "agreement_of_the_functionals": {"shifts_whose_sign_they_agree_on": 4, "shifts_whose_sign_they_disagree_on": 0, "other_shifts_within_0.1_eV_of_zero_in_one_or_more": 1, "their_mean_span": "0.05 eV, or 35% of the shifts' mean size"}, "structure": {"about": "In Å, with z along the outward normal. The atoms with lines are numbered, and the slab's nearest atoms follow.", "cell_ang": [[12.103, 0.0, 0.0], [0.0, 12.103, 0.0], [0.0, 0.0, 17.0]], "atoms": ["N1 0.00 0.00 0.00", "W2 4.54 -1.51 -0.26", "W3 1.51 4.54 -0.37", "N4 1.51 1.51 -2.27", "W5 -3.03 3.03 -2.21", "N 4.54 -1.51 -2.27", "W 1.51 1.51 -0.26", "W 1.51 1.51 -4.38", "W 0.00 0.00 -2.21", "W 3.03 3.03 -2.21", "N -4.54 1.51 -2.27", "N -1.51 4.54 -2.27", "N 3.03 -3.02 0.00", "W 0.00 3.03 -2.00", "W 3.03 0.00 -2.00", "N 6.05 0.00 0.00", "W -1.51 -1.51 -0.26", "W -1.51 1.51 -0.37", "W 1.51 -1.51 -0.37", "N 3.03 3.03 0.00", "N 0.00 6.05 0.00", "N -3.03 3.03 0.00", "W 3.03 6.05 -2.00", "W 6.05 -3.03 -2.00", "W 0.00 6.05 -2.21", "W -4.54 4.54 -0.37", "W -4.54 4.54 -4.10", "W -1.51 1.51 -4.10", "W 3.03 -3.03 -2.21"]}, "run_times": ["the ground state of a slab in VASP, in PBEsol and then RPBE and then r²SCAN (96 atoms): 6,642 s on 16 vCPUs (AMD EPYC).", "a core hole of a slab in VASP, in PBEsol and then RPBE and then r²SCAN, 5 runs (96 atoms): 3,856 to 8,888 s each on 16 vCPUs (AMD EPYC).", "a ground state or a core hole in VASP, with no result as it ran out of memory, 3 runs: 85 to 157 s each on 16 vCPUs (AMD EPYC).", "the ground state of a crystal in VASP, in PBEsol and then RPBE and then r²SCAN (108 atoms): 9,785 s on 32 vCPUs (AMD EPYC).", "a core hole of a crystal in VASP, in PBEsol and then RPBE and then r²SCAN, 2 runs (108 atoms): 7,201 to 7,549 s each on 32 vCPUs (AMD EPYC)."]}